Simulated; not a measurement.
{"formula": "TaPtGa", "space_group": "F-43m", "property": "Pockels effect", "method": {"name": "r²SCAN perturbation theory for χ⁽²⁾, the Raman tensors, the Born charges and the vibrations at Γ, in a clamped cell at 0 K and at low optical frequency", "program": "The DFT code, with our own scripts for combining those by Veithen, Gonze and Ghosez's formula", "known_error": "In our tests on three crystals whose gaps in r²SCAN are under 1.5 eV, CdSe's r was 0.9 times the measured one, GaAs's 1.4 times, and CuCl's had the wrong sign."}, "notes": ["r is in Voigt's notation, with x, y and z along a, b and c. Symmetry gives the entries that aren't listed, and all change sign in the inverted crystal.", "Each largest value is over all polarisations of the light and directions of the field. The field's sense, which isn't given, is the one that makes r positive, and its parts' signs follow that.", "A field E changes the refractive index n by −n³rE/2.", "A direction in square brackets is a lattice vector's.", "The values leave out spin–orbit coupling.", "The remaining notes are on the crystal's structure and ground state.", "In an intermetallic compound, boride, carbide or silicide of a transition metal, the gap in r²SCAN can be too wide as well as too narrow.", "With spin–orbit coupling a gap in r²SCAN is usually too narrow, so it needn't be nearer the real one than the gap without."], "values": {"largest_r_pm_per_V": 2.07, "largest_n3r_pm_per_V": 164, "largest_n3r_over_the_permittivity_along_the_field_pm_per_V": 6.86, "of_the_largest_r": {"light_polarised": "along [111]", "field": "along [111]", "electrons_part_pm_per_V": 1.39, "ions_part_pm_per_V": 0.68, "clamped_permittivity_along_the_field": 23.8, "vibrations_that_give_most": [{"frequency_cm-1": 173, "part_pm_per_V": 0.76, "kinetic_energy": "53% on Ta, 35% on Ga and 12% on Pt"}]}, "r_pm_per_V": {"r41": -1.79}, "electrons_parts_pm_per_V": {"r41": -1.2}, "ions_parts_pm_per_V": {"r41": -0.59}, "refractive_index": 4.292}, "structure": {"cell": {"a": 6.018}, "sites": [["Ta", "4a", 0, 0, 0], ["Pt", "4c", 0.25, 0.25, 0.25], ["Ga", "4b", 0.5, 0.5, 0.5]], "relaxed_in": "r²SCAN", "starting_structure": "a calculated one from the Open Quantum Materials Database"}, "ground_state": {"method": "r²SCAN", "program": "dft", "energy_above_hull_meV_per_atom": 0, "magnetic_order": "none"}, "notes_on_the_results": {"notes": ["The electrons' response keeps r²SCAN's own gap, which is about 1.3 eV on its k-mesh, though a mesh can miss the band edges. The cell is clamped, as above its acoustic resonances, so the part that a piezoelectric strain adds is left out.", "The product n³r is largest for about the same light and field as r.", "The ratio of n³r to the clamped permittivity along the field is largest for about the same light and field as r."]}, "run_times": {"this_property": ["r²SCAN DFPT Raman tensors and χ⁽²⁾ with their ground state (3 atoms, 6×6×6 k-mesh, 11×11×11 k-mesh for the density and further k-points of its own for the field's response): 66 s on 16 vCPUs (AMD EPYC).", "r²SCAN DFPT Γ-point phonons, permittivity and Born charges with their ground state (3 atoms, 432 k-points, 1,024-point k-mesh for the density and further k-points of its own for the field's response): 24 s on 4 vCPUs (AMD EPYC).", "Together these used 19 vCPU-minutes."]}}